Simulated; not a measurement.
{"step": "Al(CH3CH(CH2)CH3)Cl2* → Al(CH3CH(CH2)CH3)Cl* + Cl*", "abbreviations": {"CH3CH(CH2)CH3": "isobutyl, C4H9"}, "face": "Al₃Ta(110)", "about": "Part of a network of reactions for the thermal atomic layer deposition of Al3Ta on itself. The slab was cut from the crystal at rev-vdW-DF2's lattice (a = 3.846, c = 8.550 Å), and is 8.1 Å thick, with its lowest 57% of atoms held and Al outermost. In rev-vdW-DF2 it had the lowest surface energy of 23 endings of 9 low-index faces that aren't polar, each in its smallest cell, at chemical potentials midway between those of the film's equilibria with its two neighbouring solids. In rev-vdW-DF2's tests of this slab with Cl, CO and an adatom, a finer k-mesh than the energies' moved an energy of adsorption by up to 0.01 eV (0.7%), a wider cell (where the site was the same) by 0.01 eV (0.6%), and more held layers by 0.04 eV (2.3%), where the percentages are of those energies' mean size.", "method": "Plane-wave PAW DFT in our DFT code. rev-vdW-DF2 made the structures and vibrations, from starts that learned potentials proposed, and r²SCAN+rVV10, optB88-vdW and RPBE are single points on those structures. optB88-vdW is close kin to rev-vdW-DF2, so their agreement shows little, and RPBE has no dispersion, so it binds large fragments too weakly. A star marks what is adsorbed. Each fragment is alone in its cell on a clean face, where a film that grows is crowded and rough. Energies are electronic, with no zero-point energy unless they say so. The slab is Al66Ta18, with its lowest 48 atoms held, in a cell of 1.40 nm² by 27.5 Å, with a dipole correction. Its k-mesh is 2×2 shifted for structures and 3×3 for energies, which are extrapolated from a Gaussian smearing of 0.2 eV. Each energy had a search for lower electronic states. rev-vdW-DF2's also tested for a magnet, and the other methods have spin only where it found one. Wavenumbers are with the slab held still, so by the reduced mass the stretch of a bond to one of its atoms is too low, by up to about half where that atom is much the lighter. Reactants and products are each at their lowest found, and apart, from runs that aren't among those timed here. Free molecules and solids were relaxed in rev-vdW-DF2 too, in cells and meshes of their own, and each method has one cutoff for them and the slab. Atoms count as bonded within 1.22 times the sum of their covalent radii plus 0.1 Å, and hollows of different stacking aren't told apart.", "search": "The learned potential PET-MAD began 18 scans and 40 guesses with the bonds half made, and refined the lowest, which it also tried at 24 other places. Another learned potential climbed from 32 copies of the lowest tops. DFT tried 4 of the lowest paths, and a lower one may exist. Moves between sites and conformers are taken to be faster than the step. One calculator jumped between all these structures, which is the likely cause of any warning on its trajectory's energy.", "known_errors": ["Against 15 barriers of small molecules on Ru, Rh, Ir and NiAl, derived from measurements (three are those of functionals that match molecular beams, one of them RPBE), the mean absolute error was 0.41 eV (46% of the mean size) in rev-vdW-DF2, 0.50 (55%) in r²SCAN+rVV10, 0.35 (39%) in optB88-vdW and 0.16 (18%) in RPBE. On average rev-vdW-DF2 put the 7 from the gas 0.56 eV (77%) too low, the 5 splittings on the surface 0.29 eV (31%) too low and the 3 recombinations 0.28 eV (22%) too high. In rev-vdW-DF2, 29 differences between them of over 0.2 eV (0.87 on average) were 58% off, and 86% had the right sign. So rev-vdW-DF2 missed our pass mark (0.2 eV and 25%, with differences under 50% off and 85% right in sign). RPBE met it. Trends between faces are barely tested. No measured case had a halogen, a precursor or a large ligand, or was on Mo or a silicide.", "In all 26 whole reactions that were checked against tabulated enthalpies (of metal halides, carbonyls and RuO₄), all four methods put the way from the gaseous precursor to the film too far uphill, by a mean 1.6 to 1.9 eV a molecule (47% to 57% of the mean size). Their spread doesn't show this error, and how it's shared among the steps is unknown.", "A random 162 steps were searched again on PET-MAD alone, about three times as hard and from another seed. In rev-vdW-DF2 its top was over 0.1 eV lower (about 14% of a typical barrier) in 24, and that much higher in 11. Only 10 of the lower ones were converged saddles that lead to the products, and those were at most 0.5 eV lower.", "As a test of the program alone, VASP made r²SCAN+rVV10 single points on the same structures for 1099 steps of smaller fragments without spin. Its barriers differed from our DFT code's by a mean 0.004 eV (0.6% of their mean size), and by at most 0.03."], "outcome": "The top is a saddle that was converged on DFT's forces, with a negative curvature along its mode. DFT relaxations from its two sides gave the structures before and after it. Those could stop at 0.05 eV/Å, so either may be a shelf and no true minimum.", "top_above_the_reactants_eV": {"rev-vdW-DF2": 0.52, "r²SCAN+rVV10": 0.6, "optB88-vdW": 0.51, "RPBE": 0.38, "range": "0.22 eV, 44% of their mean size (0.09 eV without RPBE)"}, "top_above_the_free_molecule_eV": {"rev-vdW-DF2": -1.64, "r²SCAN+rVV10": -1.68, "optB88-vdW": -1.67, "RPBE": -0.59, "range": "1.09 eV, 78% of their mean size (0.04 eV without RPBE)", "signs": "agree"}, "reaction_energy_eV": {"rev-vdW-DF2": 0.47, "r²SCAN+rVV10": 0.53, "optB88-vdW": 0.49, "RPBE": 0.29, "range": "0.24 eV, 54% of their mean size (0.06 eV without RPBE)", "signs": "agree"}, "rates": {"about": "By transition-state theory, at kT/h over the highest in free energy of the top and the two sides, with no tunnelling, diffusion or count of equivalent paths. Where two fragments meet, a constant is per site, and is to be multiplied by both coverages. The adsorbate's atoms vibrate harmonically on a rigid slab, with imaginary modes and those under 50 cm⁻¹ raised to that, which understates the entropy of what is loosely bound.", "°C": [200, 300, 400], "forward": {"rev-vdW-DF2_zero_point_change_to_the_top_eV": -0.02, "rev-vdW-DF2_prefactor_over_the_top_at_300_°C_per_s": "1.1e+13", "log10_rate_constant_per_s": {"rev-vdW-DF2": [7.6, 8.6, 9.3], "r²SCAN+rVV10": [6.8, 7.9, 8.7], "optB88-vdW": [7.7, 8.7, 9.4], "RPBE": [9.2, 9.9, 10.4], "range": [2.4, 2.0, 1.7], "range_without_RPBE": [0.9, 0.8, 0.7]}}, "backward": {"rev-vdW-DF2_zero_point_change_to_the_top_eV": 0.0, "rev-vdW-DF2_prefactor_over_the_top_at_300_°C_per_s": "2.2e+12", "log10_rate_constant_per_s": {"rev-vdW-DF2": [11.8, 11.9, 12.0], "r²SCAN+rVV10": [11.6, 11.8, 11.9], "optB88-vdW": [12.2, 12.2, 12.2], "RPBE": [11.4, 11.6, 11.7], "range": [0.8, 0.6, 0.5], "range_without_RPBE": [0.6, 0.4, 0.3]}}, "from_the_gas": {"about": "Of an ideal gas that is trapped at every collision, and then either leaves or takes this step, on 15 sites a nm².", "collisions_per_site_and_s_at_10_Pa": [6500.0, 5900.0, 5400.0], "log10_chance_per_collision": {"rev-vdW-DF2": [0.0, 0.0, 0.0], "r²SCAN+rVV10": [0.0, 0.0, 0.0], "optB88-vdW": [0.0, 0.0, 0.0], "RPBE": [-0.1, -0.5, -1.0], "range": [0.1, 0.5, 1.0], "range_without_RPBE": [0.0, 0.0, 0.0]}}}, "in_rev-vdW-DF2": {"apart": {"Al(CH3CH(CH2)CH3)Cl2*": "Al to 4 Al and 1 Ta; Cl to 1 Al (×2)", "Al(CH3CH(CH2)CH3)Cl*": "Al to 4 Al and 1 Ta; Cl to 1 Al", "Cl*": "Cl to 2 Al"}, "along_the_path": {"before": {"eV_against_the_top_on_the_structures_mesh": -0.52, "parting_Al1–Cl16_Å": 2.38, "bonded": "Al to 4 Al and 1 Ta; Cl to 1 Al (×2)"}, "top": {"eV_against_the_top_on_the_structures_mesh": 0.0, "parting_Al1–Cl16_Å": 4.25, "bonded": "Al to 4 Al and 1 Ta; Cl to 1 Al (×2)"}, "after": {"eV_against_the_top_on_the_structures_mesh": -0.08, "parting_Al1–Cl16_Å": 5.99, "bonded": "Al to 4 Al and 1 Ta; Cl to 1 Al; Cl to 2 Al"}}, "at_the_top": {"bonds_to_the_slab_Å": {"Al1–Ta(s)": [2.7], "Al1–Al(s)": [2.9, 2.95, 3.06, 3.13], "Cl15–Al(s)": [2.37], "Cl16–Al(s)": [2.22]}, "own_bonds_Å": {"Al1–C2": 1.98, "C2–C5": 1.54, "C5–C7": 1.53, "C5–C11": 1.53, "Al1–Cl15": 2.37}, "bader_charge_e": -1.16, "bader_charges_e": {"Al1": 1.26, "C2": -0.68, "C5": 0.08, "C7": 0.01, "C11": 0.03, "Cl15": -0.87, "Cl16": -0.83}, "work_function_eV": {"clean": 4.01, "with_it": 4.33}, "d_band_centre_of_the_bonded_atoms_when_clean_eV": 0.47, "largest_move_of_a_slab_atom_Å": 0.21, "wavenumbers_cm-1": "25i 15 49 56 62 68 68 89 149 171 184 200 237 264 273 302 341 373 421 595 629 808 888 934 939 1001 1051 1139 1156 1176 1287 1295 1348 1365 1382 1416 1433 1445 1447 2773 2883 2887 2928 2929 2959 2993 2999 3001", "structure_Å": "Al1 0.00 0.00 1.50; C2 -1.02 -0.33 3.17; H3 -0.30 -0.54 3.98; H4 -1.42 0.68 3.40; C5 -2.16 -1.36 3.20; H6 -2.72 -1.30 2.24; C7 -1.61 -2.78 3.34; H8 -0.86 -3.02 2.56; H9 -1.10 -2.90 4.31; H10 -2.41 -3.54 3.28; C11 -3.18 -1.07 4.30; H12 -3.61 -0.06 4.18; H13 -2.70 -1.11 5.29; H14 -4.01 -1.79 4.29; Cl15 1.50 1.58 2.41; Cl16 3.65 -2.01 2.35; Ta(s) 0.11 -0.10 -1.20; Al(s) -1.30 2.08 -0.05; Al(s) 1.48 -2.30 -0.02; Al(s) 1.54 2.08 0.09; Al(s) -1.28 -2.30 -0.06; Al(s) 4.20 -2.23 0.21"}}, "notes": ["No barrier was sought between the gas and its adsorbed state."], "run_times": ["a search for a fragment's poses with the learned potential PET-MAD (100 atoms): 787 s on 16 vCPUs (AMD EPYC).", "a search for a step's saddles with the learned potential PET-MAD (100 atoms): 722 s on 16 vCPUs (AMD EPYC).", "rev-vdW-DF2 search for a saddle and its ends in our DFT code, with the learned potential PET-MAD choosing the steps, 3 runs (100 atoms): 687 to 2,333 s each on 16 vCPUs (AMD EPYC).", "rev-vdW-DF2 relaxation of a slab in our DFT code (84 atoms): 35 s on 16 vCPUs (AMD EPYC).", "rev-vdW-DF2 single point on a slab in our DFT code, with a search for lower electronic states, 3 runs (84 to 100 atoms): 17 to 370 s each on 16 vCPUs (AMD EPYC).", "r²SCAN+rVV10 single point on a slab in our DFT code, with a search for lower electronic states, 2 runs (84 to 100 atoms): 101 to 148 s each on 16 vCPUs (AMD EPYC).", "optB88-vdW single point on a slab in our DFT code, with a search for lower electronic states, 2 runs (84 to 100 atoms): 38 to 88 s each on 16 vCPUs (AMD EPYC).", "RPBE single point on a slab in our DFT code, with a search for lower electronic states, 2 runs (84 to 100 atoms): 43 to 50 s each on 16 vCPUs (AMD EPYC).", "searches for saddles and their ends with a learned potential, and not DFT (100 atoms): 17 s on one shared H100.", "rev-vdW-DF2 relaxation of a held top in our DFT code, with the learned potential PET-MAD choosing the steps (100 atoms): 177 s on 16 vCPUs (Intel Xeon).", "rev-vdW-DF2 force constants of an adsorbate by finite differences in our DFT code, 3 runs (100 atoms): 488 to 1,701 s each on 16 vCPUs (AMD EPYC, Intel Xeon)."]}